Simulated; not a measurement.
{"material": "Fm-3m LaSe(100) on P6₃/mcm Ta₅N₆(0001)", "family": "joints between two conductors", "design": {"substrate": "Ta5N6", "film": "LaSe", "fit": 1}, "method": "One abrupt interface between two stoichiometric slabs in vacuum, at 0 K, with the film strained to the substrate. Each crystal was relaxed beforehand in r²SCAN+rVV10 in VASP. The learned potential PET-MAD ranked its faces and endings, and with D3 chose the arrangement, and but for a ferromagnet set the film's thinning and inner displacements and each slab's far face, which DFT holds as they are. r²SCAN+rVV10 in our DFT code (PAW, 480 eV, dipole correction) relaxed up to 6 Å on each side of the interface, and the same atoms of each slab alone, for up to three pairs of endings. The values are those of the pair with the highest work of separation less what its two cuts cost in the potential.", "check_against_measurements": {"summary": "The works were compared with published values for 30 pairs. The 6 pairs of solid elements, whose values rest on estimated surface energies, were 0.27 J/m² off (root mean square), but the 24 of a metal on a carbide, nitride or boride, mostly measured as liquid drops and then raised by 28% (the median by which the solid metals' calculated surface energies exceed their liquids' measured surface tensions), were 1.3 J/m² too high on average, and their differences hardly beat predicting none (1.15 against 1.26 J/m²). The work functions of 41 faces, nearly all of elements, were 0.31 eV off, and 0.11 eV too low on average. Works between other compounds, and the distance, are unchecked. About a fifth of the library was added after this comparison: most of its magnets, ordered alloys and semimetals, every crystal of over 24 atoms, and those with Pr, Nd or a noble gas.", "properties": {"work of separation": {"bar": "missed, with an error in a change of 1.18 J/m², against a bar of 0.45 and 1.44 for predicting no change", "least_change_taken_as_resolved": "1.45 J/m²"}, "contact potential": {"bar": "missed, with an error in a change of 0.41 eV, against a bar of 0.30 and 0.82 for predicting no change", "least_change_taken_as_resolved": "0.45 eV"}}}, "warnings": ["Nothing tests whether the two crystals would react, or whether this interface could be grown. Other faces, endings or oxygen contents can give very different values."], "caution": "Some of these results are doubtful; see the notes after them.", "substrate": {"formula": "Ta5N6", "space_group": "P6_3/mcm", "lattice_lengths_A": [5.175, 5.175, 10.404], "face": "(0001)", "cells_in_the_ending": 1, "outer_planes_before_relaxing": "Ta, N₃ at 1.3 Å, Ta₃ at 2.6 Å", "bare_work_function_eV": 3.97}, "film": {"formula": "LaSe", "space_group": "Fm-3m", "lattice_lengths_A": [6.083, 6.083, 6.083], "face": "(100)", "cells_in_the_ending": 1, "outer_planes_before_relaxing": "LaSe, LaSe at 3.0 Å", "bare_work_function_eV": 2.27}, "fit": "6 cells of LaSe(100) on 5 of Ta₅N₆(0001), with [01-1] along [1-100], in 116.0 Å² and 213 atoms; the film is strained by +4.2% and +0.2% in the plane and −0.6% along its normal", "values": {"work_of_separation_J_per_m2": 1.69, "shortest_distance_across_A": 2.53, "contact_potential_eV": -1.7}, "standard_errors": {}, "definitions": {"work_of_separation_J_per_m2": "The energy to part the interface into two relaxed slabs, with the film still strained.", "shortest_distance_across_A": "The shortest distance between an atom of the substrate and one of the film.", "contact_potential_eV": "The film's work function less the substrate's, on the bare faces that join."}, "search": ["the learned potential PET-MAD, with D3's dispersion, relaxed 32 placings, and has a work of separation of 1.69 J/m² for this one", "Ta₅N₆ ends, before relaxing and in one cell of its face, in Ta, N₃ at 1.3 Å, Ta₃ at 2.6 Å", "LaSe ends, before relaxing and in one cell of its face, in LaSe, LaSe at 3.0 Å"], "other_endings": [], "bonding": "shortest distance across 2.53 Å (Se–Ta, the film's atom first); contacts within 1.17 times their covalent radii and 0.7 Å of both atoms' shortest: Se–Ta 5.2 per nm² at 2.53–2.87 Å, La–N 4.3 per nm² at 2.53–3.23 Å, La–Ta 3.4 per nm² at 3.11–3.32 Å", "structure": {"cell_A": [[0.0, 8.963, 0.0], [-12.937, -4.482, 0.0], [0.0, 0.0, 40.32]], "symbols": "Ta N N N Ta Ta Ta N N N Ta Ta N N N Ta Ta Ta N N N Ta Ta N N N Ta Ta Ta N N N Ta Ta N N N Ta Ta Ta N N N Ta Ta N N N Ta Ta Ta N N N Ta Ta N N N Ta Ta Ta N N N Ta Ta N N N Ta Ta Ta N N N Ta Ta N N N Ta Ta Ta N N N Ta Ta N N N Ta Ta Ta N N N Ta Ta N N N Ta Ta Ta N N N Ta Ta N N N Ta Ta Ta N N N Ta Ta N N N Ta Ta Ta N N N Ta Ta N N N Ta Ta Ta N N N Ta Ta N N N Ta Ta Ta N N N Ta Ta N N N Ta Ta Ta N N N Ta La Se La Se La Se La Se La Se La Se La Se La Se La Se La Se La Se La Se La Se La Se La Se La Se La Se La Se La Se La Se La Se La Se La Se La Se", "substrate_atoms": 165, "positions_from_the_learned_potential_A": [[-7.76, 1.49, 6.98], [-11.27, 1.5, 7.89], [-8.6, 2.93, 7.89], [-8.59, 0.04, 7.9], [-12.06, 3.04, 9.24], [-6.86, -0.04, 9.24], [-9.54, 1.48, 9.24], [-8.6, 0.01, 10.56], [-11.24, 1.5, 10.56], [-8.62, 2.96, 10.56], [-10.35, 2.98, 11.82], [-7.76, 1.49, 11.83], [-9.52, 4.48, 13.11], [-12.06, 2.96, 13.11], [-9.47, 1.53, 13.11], [-11.19, 1.45, 14.45], [-8.67, 0.0, 14.45], [-8.6, 3.03, 14.45], [-12.06, 2.96, 15.78], [-9.47, 1.53, 15.78], [-9.52, 4.48, 15.78], [-7.77, 1.49, 17.06], [-10.36, 2.98, 17.08], [-11.23, 1.5, 18.3], [-8.63, 2.95, 18.32], [-8.62, 0.0, 18.34], [-12.07, 3.05, 19.61], [-6.86, -0.05, 19.62], [-9.54, 1.48, 19.67], [-8.58, 0.01, 21.06], [-11.22, 1.54, 20.92], [-8.59, 2.96, 21.03], [-7.65, 1.5, 21.92], [-2.59, 1.49, 6.98], [-6.09, 1.5, 7.89], [-3.43, 2.93, 7.89], [-3.41, 0.04, 7.9], [-6.89, 3.04, 9.24], [-1.68, -0.04, 9.24], [-4.37, 1.48, 9.24], [-3.43, 0.01, 10.56], [-6.06, 1.5, 10.56], [-3.45, 2.96, 10.56], [-5.18, 2.98, 11.82], [-2.59, 1.49, 11.83], [-4.35, 4.48, 13.11], [-6.88, 2.96, 13.11], [-4.29, 1.53, 13.11], [-6.01, 1.45, 14.45], [-3.5, 0.0, 14.45], [-3.43, 3.03, 14.45], [-6.88, 2.96, 15.78], [-4.29, 1.53, 15.78], [-4.35, 4.48, 15.78], [-2.58, 1.5, 17.05], [-5.17, 2.98, 17.07], [-6.06, 1.5, 18.29], [-3.44, 2.96, 18.32], [-3.4, 0.01, 18.32], [-6.89, 3.04, 19.62], [-1.68, -0.03, 19.68], [-4.36, 1.47, 19.63], [-3.48, -0.03, 21.0], [-6.03, 1.5, 20.91], [-3.49, 2.97, 21.02], [-2.66, 1.46, 21.93], [-5.17, 5.97, 6.98], [-8.68, -2.98, 7.89], [-6.02, -1.55, 7.89], [-6.0, 4.52, 7.9], [-9.47, -1.44, 9.24], [-4.27, 4.44, 9.24], [-6.96, 5.96, 9.24], [-6.02, 4.49, 10.56], [-8.65, -2.98, 10.56], [-6.04, -1.52, 10.56], [-7.76, -1.5, 11.82], [-5.17, 5.97, 11.83], [-6.94, 0.0, 13.11], [-9.47, -1.53, 13.11], [-6.88, 6.01, 13.11], [-8.6, 5.93, 14.45], [-6.09, 4.48, 14.45], [-6.01, -1.45, 14.45], [-9.47, -1.53, 15.78], [-6.88, 6.01, 15.78], [-6.94, 0.0, 15.78], [-5.17, 5.97, 17.05], [-7.77, -1.48, 17.08], [-8.67, -2.96, 18.31], [-6.04, -1.52, 18.29], [-6.02, 4.49, 18.29], [-9.49, -1.44, 19.69], [-4.28, 4.44, 19.63], [-6.97, 5.95, 19.61], [-6.02, 4.49, 20.95], [-8.62, 5.96, 20.96], [-6.04, -1.52, 20.95], [-5.23, 5.97, 21.89], [-10.35, -2.99, 6.98], [-0.92, 1.5, 7.89], [-11.19, -1.55, 7.89], [-11.17, 4.52, 7.9], [-1.71, 3.04, 9.24], [-9.45, 4.44, 9.24], [-12.13, -3.0, 9.24], [-11.19, 4.49, 10.56], [-0.89, 1.5, 10.56], [-11.21, -1.52, 10.56], [-0.0, 2.98, 11.82], [-10.35, -2.99, 11.83], [-12.11, 0.0, 13.11], [-1.71, 2.96, 13.11], [-12.06, -2.96, 13.11], [-0.84, 1.45, 14.45], [-11.26, 4.48, 14.45], [-11.19, -1.45, 14.45], [-1.71, 2.96, 15.78], [-12.06, -2.96, 15.78], [-12.11, 0.0, 15.78], [-10.36, -2.99, 17.05], [-0.0, 2.99, 17.09], [-0.89, 1.52, 18.35], [-11.22, -1.52, 18.34], [-11.19, 4.51, 18.31], [-1.73, 3.04, 19.69], [-9.44, 4.43, 19.63], [-12.13, -3.0, 19.68], [-11.2, 4.46, 20.97], [-0.88, 1.52, 21.06], [-11.2, -1.54, 21.07], [-10.31, -3.1, 21.92], [-12.94, 1.49, 6.98], [-3.51, 5.99, 7.89], [-0.84, 7.41, 7.89], [-0.82, 4.52, 7.9], [-4.3, -1.44, 9.24], [-12.03, -0.04, 9.24], [-1.78, 5.96, 9.24], [-0.84, 4.49, 10.56], [-3.47, 5.98, 10.56], [-0.86, 7.44, 10.56], [-2.59, 7.47, 11.82], [-12.94, 1.49, 11.83], [-1.76, 0.0, 13.11], [-4.29, 7.44, 13.11], [-1.71, 6.01, 13.11], [-3.43, 5.93, 14.45], [-0.91, 4.48, 14.45], [-0.84, 7.51, 14.45], [-4.29, 7.44, 15.78], [-1.71, 6.01, 15.78], [-1.76, 0.0, 15.78], [-0.0, 5.96, 17.06], [-2.59, 7.46, 17.08], [-3.46, 5.98, 18.31], [-0.88, 7.44, 18.33], [-0.84, 4.49, 18.35], [-4.31, -1.45, 19.63], [-12.04, -0.02, 19.67], [-1.78, 5.96, 19.69], [-0.82, 4.56, 21.04], [-3.52, 5.98, 20.96], [-0.83, 7.48, 20.99], [-12.83, 1.62, 21.97], [-10.76, -3.02, 33.07], [-8.6, 3.7, 33.34], [-8.6, 3.71, 30.22], [-10.76, -3.02, 30.19], [-10.74, -3.02, 27.27], [-8.61, 3.69, 27.18], [-8.61, 3.79, 24.19], [-10.75, -2.98, 24.4], [-10.76, 1.47, 33.07], [-8.6, -0.78, 33.34], [-8.6, -0.78, 30.22], [-10.76, 1.46, 30.19], [-10.78, 1.46, 27.16], [-8.6, -0.75, 27.14], [-8.61, -0.87, 24.11], [-10.92, 1.43, 24.08], [-2.13, 1.47, 33.07], [-12.91, 3.7, 33.34], [-12.91, 3.71, 30.22], [-2.13, 1.46, 30.19], [-2.15, 1.46, 27.27], [-12.91, 3.7, 27.19], [-12.92, 3.89, 24.2], [-2.11, 1.52, 24.4], [-2.13, 5.95, 33.07], [-12.91, -0.78, 33.34], [-12.91, -0.78, 30.22], [-2.13, 5.95, 30.19], [-2.1, 5.95, 27.15], [-12.91, -0.78, 27.14], [-12.91, -1.32, 22.93], [-1.96, 5.96, 24.09], [-6.44, 1.47, 33.07], [-4.28, -0.78, 33.34], [-4.29, -0.78, 30.22], [-6.44, 1.46, 30.19], [-6.44, 1.5, 27.22], [-4.29, -0.79, 27.16], [-4.24, -0.64, 24.15], [-6.55, 1.46, 24.25], [-6.44, 5.95, 33.07], [-4.28, 3.7, 33.34], [-4.29, 3.71, 30.22], [-6.44, 5.95, 30.19], [-6.45, 5.93, 27.23], [-4.27, 3.73, 27.15], [-4.27, 3.58, 24.12], [-6.38, 5.96, 24.24]], "relaxed_positions_A": [[-7.76, 1.49, 6.98], [-11.27, 1.5, 7.89], [-8.6, 2.93, 7.89], [-8.59, 0.04, 7.9], [-12.06, 3.04, 9.24], [-6.86, -0.04, 9.24], [-9.54, 1.48, 9.24], [-8.6, 0.01, 10.56], [-11.24, 1.5, 10.56], [-8.62, 2.96, 10.56], [-10.35, 2.98, 11.82], [-7.76, 1.49, 11.83], [-9.52, 4.48, 13.11], [-12.06, 2.96, 13.11], [-9.47, 1.53, 13.11], [-11.19, 1.45, 14.45], [-8.67, 0.0, 14.45], [-8.6, 3.03, 14.45], [-12.06, 2.96, 15.78], [-9.47, 1.53, 15.78], [-9.52, 4.48, 15.78], [-7.77, 1.49, 17.06], [-10.35, 2.99, 17.03], [-11.24, 1.51, 18.27], [-8.63, 2.95, 18.28], [-8.61, 0.01, 18.29], [-12.07, 3.06, 19.6], [-6.86, -0.04, 19.6], [-9.55, 1.48, 19.64], [-8.58, 0.01, 21.0], [-11.24, 1.56, 20.9], [-8.6, 2.96, 20.99], [-7.67, 1.49, 21.89], [-2.59, 1.49, 6.98], [-6.09, 1.5, 7.89], [-3.43, 2.93, 7.89], [-3.41, 0.04, 7.9], [-6.89, 3.04, 9.24], [-1.68, -0.04, 9.24], [-4.37, 1.48, 9.24], [-3.43, 0.01, 10.56], [-6.06, 1.5, 10.56], [-3.45, 2.96, 10.56], [-5.18, 2.98, 11.82], [-2.59, 1.49, 11.83], [-4.35, 4.48, 13.11], [-6.88, 2.96, 13.11], [-4.29, 1.53, 13.11], [-6.01, 1.45, 14.45], [-3.5, 0.0, 14.45], [-3.43, 3.03, 14.45], [-6.88, 2.96, 15.78], [-4.29, 1.53, 15.78], [-4.35, 4.48, 15.78], [-2.58, 1.5, 17.06], [-5.17, 2.99, 17.02], [-6.06, 1.51, 18.25], [-3.44, 2.95, 18.28], [-3.4, 0.02, 18.29], [-6.89, 3.04, 19.59], [-1.68, -0.02, 19.65], [-4.37, 1.47, 19.6], [-3.48, -0.02, 20.97], [-6.04, 1.51, 20.87], [-3.5, 2.97, 20.98], [-2.69, 1.48, 21.91], [-5.17, 5.97, 6.98], [-8.68, -2.98, 7.89], [-6.02, -1.55, 7.89], [-6.0, 4.52, 7.9], [-9.47, -1.44, 9.24], [-4.27, 4.44, 9.24], [-6.96, 5.96, 9.24], [-6.02, 4.49, 10.56], [-8.65, -2.98, 10.56], [-6.04, -1.52, 10.56], [-7.76, -1.5, 11.82], [-5.17, 5.97, 11.83], [-6.94, 0.0, 13.11], [-9.47, -1.53, 13.11], [-6.88, 6.01, 13.11], [-8.6, 5.93, 14.45], [-6.09, 4.48, 14.45], [-6.01, -1.45, 14.45], [-9.47, -1.53, 15.78], [-6.88, 6.01, 15.78], [-6.94, 0.0, 15.78], [-5.17, 5.98, 17.06], [-7.76, -1.49, 17.03], [-8.67, -2.96, 18.27], [-6.04, -1.51, 18.25], [-6.01, 4.49, 18.25], [-9.49, -1.43, 19.64], [-4.27, 4.44, 19.6], [-6.96, 5.95, 19.57], [-6.02, 4.5, 20.88], [-8.61, 5.97, 20.9], [-6.05, -1.53, 20.89], [-5.24, 5.97, 21.87], [-10.35, -2.99, 6.98], [-0.92, 1.5, 7.89], [-11.19, -1.55, 7.89], [-11.17, 4.52, 7.9], [-1.71, 3.04, 9.24], [-9.45, 4.44, 9.24], [-12.13, -3.0, 9.24], [-11.19, 4.49, 10.56], [-0.89, 1.5, 10.56], [-11.21, -1.52, 10.56], [-0.0, 2.98, 11.82], [-10.35, -2.99, 11.83], [-12.11, 0.0, 13.11], [-1.71, 2.96, 13.11], [-12.06, -2.96, 13.11], [-0.84, 1.45, 14.45], [-11.26, 4.48, 14.45], [-11.19, -1.45, 14.45], [-1.71, 2.96, 15.78], [-12.06, -2.96, 15.78], [-12.11, 0.0, 15.78], [-10.35, -2.98, 17.06], [0.0, 2.99, 17.05], [-0.89, 1.53, 18.32], [-11.22, -1.52, 18.3], [-11.18, 4.51, 18.28], [-1.72, 3.05, 19.66], [-9.44, 4.43, 19.6], [-12.13, -2.99, 19.65], [-11.17, 4.47, 20.93], [-0.89, 1.55, 21.03], [-11.21, -1.55, 21.02], [-10.25, -3.09, 21.9], [-12.94, 1.49, 6.98], [-3.51, 5.99, 7.89], [-0.84, 7.41, 7.89], [-0.82, 4.52, 7.9], [-4.3, -1.44, 9.24], [-12.03, -0.04, 9.24], [-1.78, 5.96, 9.24], [-0.84, 4.49, 10.56], [-3.47, 5.98, 10.56], [-0.86, 7.44, 10.56], [-2.59, 7.47, 11.82], [-12.94, 1.49, 11.83], [-1.76, 0.0, 13.11], [-4.29, 7.44, 13.11], [-1.71, 6.01, 13.11], [-3.43, 5.93, 14.45], [-0.91, 4.48, 14.45], [-0.84, 7.51, 14.45], [-4.29, 7.44, 15.78], [-1.71, 6.01, 15.78], [-1.76, 0.0, 15.78], [-0.0, 5.97, 17.07], [-2.58, 7.47, 17.04], [-3.46, 5.99, 18.28], [-0.88, 7.44, 18.3], [-0.83, 4.49, 18.3], [-4.31, -1.44, 19.6], [-12.04, -0.02, 19.65], [-1.78, 5.96, 19.67], [-0.81, 4.55, 21.0], [-3.53, 5.99, 20.93], [-0.85, 7.48, 20.96], [-12.87, 1.63, 21.97], [-10.73, -3.05, 33.08], [-8.58, 3.67, 33.36], [-8.58, 3.67, 30.24], [-10.73, -3.05, 30.2], [-10.71, -3.04, 27.26], [-8.59, 3.67, 27.17], [-8.67, 3.68, 24.13], [-10.7, -2.98, 24.39], [-10.73, 1.43, 33.08], [-8.58, -0.81, 33.36], [-8.58, -0.81, 30.24], [-10.73, 1.43, 30.2], [-10.78, 1.42, 27.17], [-8.57, -0.79, 27.17], [-8.62, -0.76, 24.13], [-10.98, 1.38, 24.07], [-2.11, 1.43, 33.08], [-12.89, 3.67, 33.36], [-12.89, 3.67, 30.24], [-2.11, 1.43, 30.2], [-2.14, 1.45, 27.26], [-12.89, 3.68, 27.23], [-12.84, 3.86, 24.29], [-2.06, 1.48, 24.37], [-2.11, 5.91, 33.08], [-12.89, -0.81, 33.36], [-12.89, -0.81, 30.24], [-2.11, 5.91, 30.2], [-2.07, 5.9, 27.17], [-12.89, -0.81, 27.16], [-12.87, -1.33, 22.92], [-1.85, 5.9, 24.09], [-6.42, 1.43, 33.08], [-4.26, -0.81, 33.36], [-4.27, -0.81, 30.24], [-6.42, 1.43, 30.2], [-6.44, 1.45, 27.2], [-4.26, -0.82, 27.16], [-4.16, -0.72, 24.12], [-6.44, 1.46, 24.2], [-6.42, 5.91, 33.08], [-4.26, 3.67, 33.36], [-4.27, 3.67, 30.24], [-6.42, 5.91, 30.2], [-6.39, 5.91, 27.21], [-4.26, 3.7, 27.17], [-4.19, 3.63, 24.12], [-6.39, 5.93, 24.22]], "largest_force_eV_per_A": 0.044}, "notes_on_the_results": {"warnings": ["The interface has rearranged, moving an atom of La in LaSe by 1.4 Å. The work includes that, and another search could end elsewhere."]}, "run_times": ["structure search with the learned potential PET-MAD and D3 (213 atoms): 431 s on 16 vCPUs (AMD EPYC).", "r²SCAN+rVV10 relaxation of a slab in our DFT code, 2 runs (48 to 213 atoms): 33 to 1,107 s each on 16 vCPUs (AMD EPYC).", "r²SCAN+rVV10 single point of a slab in our DFT code (213 atoms): 478 s on 60 vCPUs (AMD EPYC).", "r²SCAN+rVV10 relaxation of a slab in our DFT code (165 atoms): 1,036 s on 16 vCPUs (AMD EPYC).", "r²SCAN+rVV10 single point of a slab in our DFT code (165 atoms): 1,325 s on 16 vCPUs (AMD EPYC).", "r²SCAN+rVV10 single point of a slab in our DFT code (48 atoms): 27 s on 16 vCPUs (AMD EPYC)."]}